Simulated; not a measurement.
{"formula": "ZnSnF6", "space_group": "R-3", "property": "point defect", "of": {"defect": "Zn on Sn's site"}, "method": {"name": "DD-RSH-CAM supercell at one k-point, with the atoms held where r²SCAN left them after a search in PBEsol, and corrected for its size", "program": "VASP 6.6.1, with our DFT code for the band gap and the permittivities, and pydefect 0.10.1 for the correction", "known_error": "This sort of defect wasn't checked systematically, but donors' levels deeper than 0.1 eV were 0.4 eV from measured ones on average, and anion vacancies' 0.2 eV."}, "notes": ["Charges from +2 to −2 were calculated, in a supercell of 64 atoms whose images lie 10.3 Å apart. There, at one mean-value k-point, away from Γ, VASP relaxed 16 defect structures with PBEsol, and then, with r²SCAN, the best at each charge that the defect held. A relaxation stops, often at its first step in the second functional, once it is predicted to gain under 4 meV more in the first or 8 meV in the second, and that gain is counted. One that runs out of steps may have up to 50 meV left. The size correction (after Kumagai and Oba) uses a static permittivity of 5.7 to 6.4 by axis.", "VASP then ran DD-RSH-CAM on four of the defect's structures and on the perfect cell, with the atoms held. Those are the states that were stable in r²SCAN or might become so, and the hybrid hasn't tested any other charge. The valence-band top is the perfect cell's highest level, moved by r²SCAN's step from its k-point to the true top, and the gap of 10.7 eV is DD-RSH-CAM's by our DFT code. These values leave out spin–orbit coupling, which hardly changes the ground state's gap. DD-RSH-CAM's share of exact exchange falls from 100% at short range to 44% at long range, which is the inverse of the crystal's electronic permittivity, and is half way between at 0.3 Å.", "Each charge's spin was chosen at a k-point that splits degenerate levels, and in PBEsol unless another came close there, so a higher one may be the true one. Only the nearest neighbours are listed, so longer bonds may be left out.", "In our tests on seven alkali halides, DD-RSH-CAM's gap was within 0.45 eV of the measured one in five, and 0.8 and 1.3 eV too wide in the two fluorides. So this gap may be too wide, and levels may lie nearer one edge or both than is given.", "The remaining notes are on the crystal's structure and ground state.", "The gap of a halide in r²SCAN is typically 25 to 35% too narrow, by our tests."], "caution": "Some of these results are doubtful; see the notes after them.", "structure": {"cell": {"a": 5.137, "c": 13.936}, "sites": [["Zn", "3a", 0, 0, 0], ["Sn", "3b", 0, 0, 0.5], ["F", "18f", 0.0037, 0.373, 0.2488]], "relaxed_in": "r²SCAN", "starting_structure": "a calculated one from the Materials Project"}, "values": {"host_band_gap_eV": 10.75, "stable_charges": null, "transition_levels": [{"charges": "0/-1", "above_valence_band_eV": null, "below_conduction_band_eV": null}, {"charges": "-1/-2", "above_valence_band_eV": 5.35, "below_conduction_band_eV": 5.4}]}, "ground_state": {"method": "r²SCAN", "program": "our DFT code", "energy_above_hull_meV_per_atom": 0, "magnetic_order": "none"}, "notes_on_the_results": {"notes": ["The study in r²SCAN has these doubts. At a charge of 0 the second hole comes out 2.89 eV less deep than the first, but from plain r²SCAN, which tends to spread such carriers. So that charge may well lie lower, and its energy and levels aren't settled. By this method a hole also traps itself in the perfect crystal, by 1.14 eV, so no more than the rest of its depth binds it to the defect. The hybrid ran only on its structures, so a level beside a charge of 0 isn't settled here either.", "As the Fermi level rises through the gap, the defect's charge seems to go from 0 to −1, then −2. (0/−1) isn't settled, and came out 3.20 eV above the valence-band top and 7.55 eV below the conduction-band bottom. (−1/−2) lies 5.35 eV above the valence-band top and 5.40 eV below the conduction-band bottom. No positive state was found to be stable in the gap.", "Counting from the valence-band top, the study from r²SCAN's energies, in HSE06's gap of 6.4 eV, has (0/−1) unsettled at 1.55 eV; (−1/−2) at 4.44 eV. That puts (−1/−2) 1.92 eV below HSE06's conduction-band bottom. That study's energy at a charge of −1 isn't plain r²SCAN's, whose self-interaction tends to spread a carrier. The trapped hole's energy is taken from its orbital, as calculated in the same structure without that carrier. Not all of that study's levels are settled.", "At a charge of −2, it has 6 F at 2.03 Å, where Sn had 6 F at 1.97 Å. At a charge of −1, with one unpaired electron and 44% of the atoms' spin on one Zn, it has 6 F at 1.87 to 2.02 Å, where Sn had 6 F at 1.97 Å. At a charge of 0, with two unpaired electrons and 93% of the atoms' spin on six F and one Zn, it has 6 F at 1.93 Å, where Sn had 6 F at 1.97 Å.", "At a charge of 0, DD-RSH-CAM leaves a force of 1.0 eV/Å, net of any in the perfect cell, on an atom, so that state might gain up to some tenths of an eV by relaxing. With self-interaction taken out, the study in r²SCAN traps a hole 4.44 eV from the valence-band top, at a charge of −1. Methods can differ by half an eV or more on such a carrier, even on one structure.", "At a charge of +1, r²SCAN's own state would be stable. It is left out, since this method can't put a further hole's energy on the same footing as the trapped first one's, so the defect may well turn positive."]}, "run_times": {"this_property": ["Our DFT code, r²SCAN DFPT permittivity and Born charges with their ground state (8 atoms, 98 k-points, further k-points of its own for the field's response): 6 s on 16 vCPUs (AMD EPYC).", "Our DFT code, RPA@r²SCAN dielectric matrix at one q-point with its ground state (8 atoms, 4 k-points, 953 empty bands, 150 eV screening cutoff): 7 s on 16 vCPUs (AMD EPYC).", "Our DFT code, DD-RSH-CAM single point (8 atoms, 4×4×4 k-mesh): 16 s on 16 vCPUs (AMD EPYC).", "Our DFT code, r²SCAN single point (8 atoms, 98 k-points): 6 s on 4 vCPUs (AMD EPYC).", "Our DFT code, HSE06 single point (8 atoms, 4×4×4 k-mesh): 11 s on 16 vCPUs (AMD EPYC).", "Our DFT code, r²SCAN single point with band energies (8 atoms, 6×6×6 k-mesh, bands at 4 k-points): 7 s on 4 vCPUs (AMD EPYC).", "Our DFT code, r²SCAN DFPT Γ-point phonons, permittivity and Born charges with their ground state (8 atoms, 98 k-points, further k-points of its own for the field's response): 11 s on 16 vCPUs (AMD EPYC).", "pydefect, finite-size charge corrections, 26 runs: 2 to 3 s each on 4 vCPUs, summing to 56 s.", "Its runs, timed or not, include those on the perfect crystal, and the semilocal search for the defect's structures."]}}